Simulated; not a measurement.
{"formula": "FeCu3Al6", "space_group": "P3m1", "property": "magnetic moments under pressure", "method": {"name": "r²SCAN, from cells of slightly less and more volume with the shape and atoms relaxed, at 0 K", "program": "dft", "known_error": "In our tests of r²SCAN on three strongly magnetic metals, the net moment's fall with pressure was within 12% of the measured one in two of them, but three times too small in YFe₂, and in 29 crystals whose d ln m/d ln V was 1 or more, another meta-GGA found no magnetic order in half, and typically differed by a factor of two in the rest."}, "notes": ["The remaining notes are on the crystal's structure and ground state.", "r²SCAN puts the magnetic metals Cr, Fe and Co too low in energy beside many of their compounds, so one that has been made can seem unstable, most of all where that element is among its competing phases.", "r²SCAN can give a metal moments that are too large, or that the real one lacks, and can choose the wrong order."], "values": {"log_moment_slope_with_log_volume": 5.5, "hydrostatic_bulk_modulus_GPa": 115}, "structure": {"cell": {"a": 4.082, "c": 9.948}, "sites": [["Fe", "1a", 0, 0, 0], ["Cu", "1a", 0, 0, 0.4963], ["Cu", "1b", "1/3", "2/3", 0.1493], ["Cu", "1b", "1/3", "2/3", 0.6449], ["Al", "1a", 0, 0, 0.2431], ["Al", "1a", 0, 0, 0.7578], ["Al", "1b", "1/3", "2/3", 0.3942], ["Al", "1b", "1/3", "2/3", 0.9002], ["Al", "1c", "2/3", "1/3", 0.0474], ["Al", "1c", "2/3", "1/3", 0.5745]], "relaxed_in": "r²SCAN", "starting_structure": "a calculated one, made by putting other elements into a structure from the Materials Project or the Crystallography Open Database and relaxing it with the learned potential PET-OMat"}, "ground_state": {"method": "r²SCAN", "program": "dft", "energy_above_hull_meV_per_atom": 19, "magnetic_order": "antiferromagnetic"}, "notes_on_the_results": {"notes": ["With 2% less and more volume (steps of 0.02 in ln V), and the shape and atoms relaxed, in the same magnetic order, the pressure changes by +2.40 and −2.20 GPa, which is a bulk modulus of 115 GPa. Each 1% of volume changes a by 0.35% and c by 0.31%.", "The integral of the spin density's size, which is 0.17 μB per atom, changes by −11.74% when squeezed and by +10.24% when stretched, so d ln m/d ln V is 5.50."]}, "run_times": {"this_property": ["r²SCAN relaxation in a fixed cell, 7 runs (20 atoms, 288 k-points, spin-polarised): from 1.9 min (2 steps) to 2.9 min (4 steps) on 16 vCPUs (AMD EPYC), summing to 18 min."]}}